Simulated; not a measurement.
{"formula": "NaGdS2", "space_group": "R-3m", "property": "band gap", "method": {"name": "HSE06, without phonons or spin–orbit coupling", "program": "dft", "known_error": "In our tests on 150 semiconductors to which it gave 1 to 4 eV, HSE06 missed the measured gap by 0.3 eV on average, and was up to about 1 eV too narrow in ionic ones."}, "notes": ["Whether the gap is direct is judged in the zone of the magnetic cell, which is twice as large as the crystal's primitive cell and folds its bands.", "HSE06 with spin–orbit coupling isn't set up here for magnets.", "The remaining notes are on the crystal's structure and ground state.", "r²SCAN can choose the wrong magnetic order, or give one to a crystal that really has none."], "caution": "The crystal's structure or ground state is in some doubt; see the notes after the results.", "structure": {"cell": {"a": 4.023, "c": 19.85}, "sites": [["Na", "3a", 0, 0, 0], ["Gd", "3b", 0, 0, 0.5], ["S", "6c", 0, 0, 0.2434]], "relaxed_in": "r²SCAN", "starting_structure": "a measured one from the Crystallography Open Database"}, "values": {"band_gap_eV": 3.22, "gap_type": "direct", "least_direct_gap_eV": 3.22, "band_gap_with_spin_orbit_eV": null}, "measured": ["The measured optical gap is 3.76 eV, at room temperature, from photoluminescence excitation spectra, on an Eu-doped single crystal, taken here to be of the form with space group R-3m (Jarý et al., Materials, 2015).", "A measured optical gap includes the effect of vibrations, which usually narrow it, by as much as 1 eV in the widest gaps. The exciton's binding lowers it too, and only some calculations include that. It can lie above a calculated one where the gap is indirect or forbidden, or where it is read from a Tauc plot, which depends on the kind of transition that is assumed.", "Measured on NaGdS2 (R-3m): band gap 3.76 eV (doped, band edge in photoluminescence excitation)."], "ground_state": {"method": "r²SCAN", "program": "dft", "energy_above_hull_meV_per_atom": 0, "band_gap_eV": 2.69, "magnetic_order": "antiferromagnetic"}, "notes_on_the_results": {"notes": ["The remaining notes are on the crystal's structure and ground state.", "Learned potentials relaxed some other structures of this formula and put them higher, and DFT didn't calculate them, so one may still be lower."]}, "run_times": {"this_property": ["HSE06 single point with band energies (8 atoms, 45 k-points, bands at 8 k-points, spin-polarised): 19 s on 16 vCPUs (AMD EPYC)."]}}